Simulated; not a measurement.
{"material": "amorphous Si₇₉Sc₂₁ oxynitride with 28% N", "family": "silicate, aluminate and oxynitride glasses", "design": {"Al": 0, "Mg": 0, "Sr": 0, "La": 0, "Y": 0, "Sc": 21, "Ta": 0, "Ti": 0, "nitrogen": 28}, "nominal_atomic_percent": {"Si": 29.67, "Sc": 7.89, "O": 44.96, "N": 17.48}, "method": "A learned potential (a NEP fitted to r²SCAN) cooled 16 melts of about 400 atoms from 4116 K at 7 K/ps in LAMMPS. Anions were kept from pairing in the melts, and any percentage of N in the name is of the anions. The densities and neighbours are the potential's, at 300 K, over the 16 that stayed amorphous. The mean coordination counts the anions around a cation, which lie within 2.75 Å of Sc and 2.1 Å of Si, or 0.1 Å more for nitrogen. The neighbours are counted in the same way. The rest are means over small cells, which the potential quenched faster. r²SCAN in the DFT code relaxed the atoms without spin, in a cell whose volume the potential had set, and HSE06 was run on the result. A gap lies between a cell's highest filled and lowest empty levels at Γ, so tail and defect states count. The formation energy is from the elements' crystals and O₂ and N₂ molecules, with no correction. The quench is many orders of magnitude faster than any real melt's, and the glass has no hydrogen or pores, so a deposited film may be denser or lighter. This composition may crystallise, unmix or lose nitrogen when it is really melted.", "check_against_measurements": {"summary": "This method's density was compared with 56 measurements on bulk silicate, aluminate and oxynitride glasses, of which 23 were new after the potential's last refit. It was 4% low on average and 11% low at worst, in the only glass with Ta, and a change between two glasses was off by 3.7% (root mean square). Only one glass had Ti, and every one with nitrogen also had Mg, Sr, Sc, Y or La. The number density is the same quantity over the known mean mass, so it has the same errors. No deposited film was compared, and nor was any gap, formation energy or coordination number.", "properties": {"density": {"bar": "met", "least_change_taken_as_resolved": "8%"}, "number density": {"bar": "met", "least_change_taken_as_resolved": "8%"}}}, "density_g_per_cm3": {"mean": 2.769, "standard_error": 0.009}, "atoms_per_nm3": {"mean": 77.468, "standard_error": 0.261}, "mean_coordination": {"mean": 4.298, "standard_error": 0.005}, "formation_energy_ev_per_atom": {"mean": -2.465, "standard_error": 0.01}, "r2scan_gap_ev": {"mean": 3.135, "standard_error": 0.189}, "hse06_gap_ev": {"mean": 4.315, "standard_error": 0.18}, "each_glass_density_g_per_cm3": [2.824, 2.76, 2.755, 2.758, 2.749, 2.747, 2.801, 2.81, 2.703, 2.842, 2.753, 2.796, 2.737, 2.745, 2.731, 2.788], "neighbours": {"Sc": {"O": {"number": 4.047, "distance_angstrom": 2.165}, "N": {"number": 1.348, "distance_angstrom": 2.247}}, "Si": {"O": {"number": 2.51, "distance_angstrom": 1.64}, "N": {"number": 1.496, "distance_angstrom": 1.728}}}, "small_cells": {"asked": 6, "relaxed": 6, "with_hse06": 6, "whose_relaxation_ended_early": 0, "with_crystalline_order": 0}, "run_times": ["a learned potential's quench at 7 K/ps in LAMMPS, 4 melts to a run, 4 runs (397 to 402 atoms): 3,613 to 6,089 s each on 4 vCPUs (AMD EPYC, Intel Xeon).", "a learned potential's quench of 6 small cells in LAMMPS (80 atoms): 269 s on 4 vCPUs (AMD EPYC).", "r²SCAN relaxation, 6 runs (77 to 80 atoms): 16 to 42 s each on 16 vCPUs (AMD EPYC, Intel Xeon).", "r²SCAN single point, 6 runs (77 to 80 atoms): 7 to 13 s each on 16 vCPUs (AMD EPYC).", "HSE06 single point, 6 runs (77 to 80 atoms): 14 to 35 s each on 16 vCPUs (AMD EPYC)."]}